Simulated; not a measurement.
{"formula": "Ca2Pd3Sn5", "space_group": "Cmc2_1", "property": "Mössbauer parameters", "of": {"nucleus": "119Sn"}, "method": {"name": "r²SCAN", "program": "dft", "known_error": "In our tests its isomer shifts missed 27 measured ones by 0.12 mm/s on average, and its splittings were typically a quarter off, and too large for tin(II)."}, "notes": ["The parameters are for atoms at rest. Velocities are for the γ ray of 23.87 keV. The splitting has the sign of eQVzz, for the excited level's tabulated quadrupole moment Q of −132 mb (Stone, IAEA, INDC(NDS)-0833, 2021). A site's number counts its element's sites in the structure's order.", "The isomer shift is against CaSnO₃ or SnO₂, from the density at the nucleus by a straight line that is fitted to the measured shifts of 27 sites. How well it ranks similar crystals hasn't been tested.", "Spin–orbit coupling is left out, which can move the gradients at and beside Sn. In our tests it moved some heavy elements' by next to nothing, and Bi's in Bi₂Se₃ by over half.", "Where the asymmetry is near 1, the signs and Vzz's axis say little."], "structure": {"cell": {"a": 4.502, "b": 26.647, "c": 7.411}, "sites": [["Ca", "4a", 0, 0.0238, 0], ["Ca", "4a", 0, 0.3264, 0.0331], ["Pd", "4a", 0, 0.1077, 0.7456], ["Pd", "4a", 0, 0.2779, 0.5402], ["Pd", "4a", 0, 0.4495, 0.7823], ["Sn", "4a", 0, 0.0962, 0.3796], ["Sn", "4a", 0, 0.2057, 0.83], ["Sn", "4a", 0, 0.2089, 0.2496], ["Sn", "4a", 0, 0.3812, 0.4934], ["Sn", "4a", 0, 0.4512, 0.1633]], "relaxed_in": "r²SCAN", "starting_structure": "a calculated one from the Alexandria database"}, "values": {"sites": {"Sn1": {"isomer_shift_mm_per_s": 2.07, "quadrupole_splitting_mm_per_s": -1.57, "Vzz_1e21_V_per_m2": 18.2, "asymmetry": 0.47, "Vzz_axis": "at 84° to its shortest bond (to Pd)"}, "Sn2": {"isomer_shift_mm_per_s": 2.01, "quadrupole_splitting_mm_per_s": -0.74, "Vzz_1e21_V_per_m2": 7.86, "asymmetry": 0.91, "Vzz_axis": "towards a neighbouring Pd"}, "Sn3": {"isomer_shift_mm_per_s": 2.14, "quadrupole_splitting_mm_per_s": -0.91, "Vzz_1e21_V_per_m2": 10.8, "asymmetry": 0.22, "Vzz_axis": "at 89° to its shortest bond (to Pd)"}, "Sn4": {"isomer_shift_mm_per_s": 2.17, "quadrupole_splitting_mm_per_s": 0.6, "Vzz_1e21_V_per_m2": 6.32, "asymmetry": 0.99}, "Sn5": {"isomer_shift_mm_per_s": 1.87, "quadrupole_splitting_mm_per_s": -0.44, "Vzz_1e21_V_per_m2": 5.32, "asymmetry": 0.11, "Vzz_axis": "towards a neighbouring Pd"}}, "mean_isomer_shift_mm_per_s": 2.05}, "ground_state": {"method": "r²SCAN", "program": "dft", "energy_above_hull_meV_per_atom": 0, "magnetic_order": "none"}, "notes_on_the_results": {"notes": ["At Sn4 the asymmetry is so near 1 that the quadrupole splitting and Vzz have no sign.", "By Löwdin's projections, Sn1's valence shell holds 1.46 s and 2.77 p electrons, of which the p orbital along the axis of Vzz holds 0.77 electrons, and the two across it 1.00 each on average; Sn2's valence shell holds 1.44 s and 2.71 p electrons, of which the p orbital along the axis of Vzz holds 0.83 electrons, and the two across it 0.94 each on average; Sn3's valence shell holds 1.46 s and 2.71 p electrons, of which the p orbital along the axis of Vzz holds 0.81 electrons, and the two across it 0.95 each on average. These counts move charge from anions to cations, so they compare only between sites with like neighbours, and to about 0.03 electron. In our tests such counts followed large changes of a gradient, but not always those of about 10%. In a few test crystals an s electron was worth about +3.6 mm/s of shift, and a p electron −0.4."]}, "run_times": {"this_property": ["r²SCAN single point with electric field gradients, 2 runs (20 atoms): 61 s (288 k-points) and 79 s (450 k-points) on 16 vCPUs.", "r²SCAN single point (20 atoms, 288 k-points): 68 s on 16 vCPUs (AMD EPYC).", "Together these used 55 vCPU-minutes."]}}